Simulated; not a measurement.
{"formula": "RbTlO2", "space_group": "R-3m", "property": "phonon spectrum", "method": {"name": "harmonic phonons by finite displacements in r²SCAN", "program": "The DFT code for the forces and phonopy 4.13 for the interpolation, with our own scripts for the force constants and sums", "known_error": "In our tests of r²SCAN on insulators without moments, the highest optical frequency at Γ, without any longitudinal shift, was typically 1.3% from the measured one (91 crystals) and the entropy at 298 K 1.2% (62), with nine in ten within about 6 and 4%, but one soft polar mode was 30% too low."}, "notes": ["The force constants are from frozen waves at 8 distinct wavevectors, on a superlattice that is at least 13 Å across.", "The LO–TO splitting is from Born charges and ε∞ found by perturbation theory with r²SCAN.", "The optical frequencies at Γ are without the shift of the longitudinal modes.", "The sums over the modes are given whether or not the crystal survives to each temperature, and leave out anharmonicity and thermal expansion.", "An instability between the calculated wavevectors could be missed, as could a weak one to a uniform strain.", "The Debye temperature is that of a Debye spectrum with the same mean frequency, and can lie far from the usual one, which rests on the sound waves.", "The dispersion's lines are in the reciprocal axes of the conventional cell, and run from Γ up to the wave that doubles the primitive cell. A point with * is interpolated, which is least sure for the lowest branches, and can make a real mode imaginary. At ζ = 0 the longitudinal modes have their shift for that direction.", "Wavevectors q are in the reciprocal axes of the conventional cell.", "The vibrations are calculated without spin–orbit coupling, which can shift them with such heavy atoms.", "The remaining notes are on the crystal's structure and ground state.", "The gap in r²SCAN is typically 20 to 30% too narrow, by our tests."], "structure": {"cell": {"a": 3.484, "c": 19.192}, "sites": [["Rb", "3a", 0, 0, 0], ["Tl", "3b", 0, 0, 0.5], ["O", "6c", 0, 0, 0.2281]], "relaxed_in": "r²SCAN", "starting_structure": "a calculated one from the Materials Project"}, "values": {"has_imaginary_modes": false, "highest_frequency_cm-1": 436, "optical_frequencies_at_gamma_cm-1": [72, 72, 138, 226, 226, 246, 246, 317, 425], "highest_longitudinal_frequency_at_gamma_cm-1": 430, "frequencies_at_zone_boundary_cm-1": {"q = (0, 0, 3/2)": [40, 40, 58, 58, 82, 133, 220, 220, 251, 251, 428, 428], "q = (1/2, 0, 1/2)": [72, 82, 84, 96, 131, 157, 203, 283, 324, 328, 390, 418], "q = (0, 1/2, 1)": [75, 81, 85, 88, 130, 164, 208, 295, 303, 321, 385, 429]}, "dispersion_cm-1": {"(ζ, 0, 0)": {"ζ = 0": [0, 0, 0, 72, 72, 138, 226, 226, 246, 317, 425, 430], "ζ = 3/8*": [65, 70, 83, 106, 124, 145, 203, 289, 318, 336, 378, 426], "ζ = 3/4": [57, 59, 78, 92, 110, 132, 209, 273, 295, 349, 383, 424], "ζ = 9/8*": [42, 52, 64, 75, 82, 128, 212, 244, 269, 300, 415, 427], "ζ = 3/2": [75, 81, 85, 88, 130, 164, 208, 295, 303, 321, 385, 429]}, "(ζ, ζ, 0)": {"ζ = 0": [0, 0, 0, 72, 72, 138, 226, 226, 246, 317, 425, 430], "ζ = 1/6*": [55, 67, 88, 107, 116, 117, 252, 271, 285, 352, 374, 429], "ζ = 1/4": [74, 92, 98, 109, 119, 136, 266, 293, 297, 358, 372, 416], "ζ = 1/3*": [78, 87, 109, 111, 130, 132, 261, 272, 321, 374, 383, 402], "ζ = 1/2": [75, 81, 85, 88, 130, 164, 208, 295, 303, 321, 385, 429]}, "(0, 0, ζ)": {"ζ = 0": [0, 0, 0, 72, 72, 157, 226, 226, 246, 246, 425, 429], "ζ = 3/8*": [13, 13, 28, 70, 70, 154, 225, 225, 247, 247, 426, 429], "ζ = 3/4*": [26, 26, 53, 66, 66, 147, 222, 222, 249, 249, 426, 429], "ζ = 9/8*": [36, 36, 61, 61, 73, 138, 221, 221, 251, 251, 427, 429], "ζ = 3/2": [40, 40, 58, 58, 82, 133, 220, 220, 251, 251, 428, 428]}}, "density_of_states": {"bin_width_cm-1": 25, "percent_of_modes": [0, 2, 10, 19, 8, 9, 1, 0, 4, 3, 6, 8, 6, 4, 3, 7, 6, 3]}, "mean_frequency_cm-1": 210, "mean_frequency_by_element_cm-1": {"Rb": 100, "Tl": 105, "O": 318}, "debye_temperature_of_the_mean_frequency_K": 403, "widest_gap_cm-1": 39, "branch_groups": [{"branches": 6, "range_cm-1": [0, 164], "kinetic_energy_percent": {"Rb": 49, "Tl": 47}}, {"branches": 6, "range_cm-1": [203, 436], "kinetic_energy_percent": {"O": 97}}], "zero_point_energy_meV_per_atom": 39.1, "vibrational_free_energy_meV_per_atom": {"50 K": 38, "100 K": 35, "200 K": 17, "298 K": -11, "600 K": -137, "1000 K": -363}, "vibrational_entropy_J_per_K_mol_atoms": {"50 K": 4.0, "100 K": 11.1, "200 K": 22.8, "298 K": 31.3, "600 K": 47.7, "1000 K": 60.2}, "isochoric_heat_capacity_J_per_K_mol_atoms": {"50 K": 7.2, "100 K": 13.5, "200 K": 20.0, "298 K": 22.4, "600 K": 24.2, "1000 K": 24.7}, "isochoric_specific_heat_at_298_K_J_per_g_K": 0.278, "mean_on_site_force_constant_N_per_m": {"Rb": 55, "Tl": 174, "O": 101}, "rms_displacement_along_one_axis_at_298_K_Å": {"Rb": 0.109, "Tl": 0.081, "O": 0.096}, "rms_displacement_along_one_axis_at_0_K_Å": {"Rb": 0.047, "Tl": 0.031, "O": 0.061}, "rms_displacement_by_axis_at_298_K_Å": {"Rb": {"c": 0.106, "perpendicular to c": 0.111}, "Tl": {"c": 0.09, "perpendicular to c": 0.076}, "O": {"c": 0.094, "perpendicular to c": 0.097}}}, "ground_state": {"method": "r²SCAN", "program": "dft", "energy_above_hull_meV_per_atom": 0, "magnetic_order": "none"}, "notes_on_the_results": {"notes": ["The zone's boundary is listed only where a wave doubles the cell. The softest mode there has 91% of its kinetic energy on Tl, and moves the atoms mostly perpendicular to c. Tl moves furthest."]}, "run_times": {"this_property": ["r²SCAN single point, 19 runs: from 10 s (4 atoms, 512 k-points) to 31 s (8 atoms, 256 k-points) on 4 vCPUs (AMD EPYC), summing to 6.4 min.", "r²SCAN single point, 15 runs (16 atoms, 128 k-points): 10 to 23 s each on 16 vCPUs, summing to 3.8 min.", "r²SCAN DFPT permittivity and Born charges with their ground state (4 atoms, 432 k-points, further k-points of its own for the field's response): 40 s on 4 vCPUs (AMD EPYC).", "phonopy, phonon spectrum and thermal properties from given force constants (4 atoms): 3 s on 4 vCPUs (AMD EPYC).", "phonopy, phonon density of states from given force constants (4 atoms): 2 s on 4 vCPUs (AMD EPYC).", "phonopy, phonon dispersion from given force constants (4 atoms): 2 s on 4 vCPUs (AMD EPYC).", "Together these used 90 vCPU-minutes."]}}